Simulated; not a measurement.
{"formula": "NiNF", "space_group": "P-3m1", "property": "refractive index and optical absorption", "method": {"name": "r²SCAN+rVV10 by independent particles, moved to HSE06's gap, without excitons, local fields, phonons or spin–orbit coupling", "program": "dft", "known_error": "We have no test on magnets, and in our tests on 54 other crystals with direct gaps over 1.2 eV, it missed the refractive index measured below the gap by 3% on average."}, "notes": ["HSE06 can hold up moments and open a false gap in a compound that is really a metal, as many with one d electron or a mixed valence are.", "The onsets share the error of HSE06's gap. In our tests on 44 magnetic insulators of 3d metals, HSE06 missed the measured gap, mostly an edge of absorption, by 0.7 eV on average, and was usually too wide.", "Coordinates of k are in the reciprocal axes of the conventional cell.", "The remaining notes are on the crystal's structure and ground state.", "Without a U, the gap in r²SCAN+rVV10 of a compound with moments on an open d shell can be several times too narrow.", "r²SCAN+rVV10 can choose the wrong magnetic order, or give one to a crystal that really has none."], "caution": "Some of these results are doubtful; see the notes after them.", "values": {"refractive_index_at_long_wavelengths": 2.58, "electronic_permittivity": 6.66, "refractive_index_at_589_nm": 3.02, "refractive_index_at_589_nm_by_polarisation": {"across c": 3.03, "along c": 3.0}, "birefringence_at_long_wavelengths": 0.129, "birefringence_at_589_nm": 0.035, "abbe_number": null, "onset_of_direct_absorption_at_1_per_μm_eV": 2.29, "onset_above_band_gap_eV": 1.07, "onset_of_direct_absorption_at_10_per_μm_eV": 2.4, "direct_absorption_at_589_nm_per_μm": 0, "efficiency_of_an_ideal_solar_cell_0.5_μm_thick_by_direct_absorption_percent": 7.4}, "structure": {"cell": {"a": 2.982, "c": 7.611}, "sites": [["Ni", "2d", "1/3", "2/3", 0.2142], ["N", "2c", 0, 0, 0.082], ["F", "2d", "1/3", "2/3", 0.6471]], "relaxed_in": "r²SCAN+rVV10", "starting_structure": "a calculated one from the Alexandria database"}, "ground_state": {"method": "r²SCAN+rVV10", "program": "dft", "energy_above_hull_meV_per_atom": 152, "magnetic_order": "ferromagnetic", "kind_of_order_is_decided_in_this_method": false}, "notes_on_the_results": {"notes": ["Every transition is moved up by 1.58 eV, which makes the least direct gap 2.29 eV, as in HSE06. The band gap in HSE06 is 1.22 eV, and without a phonon or the flip of a spin nothing is absorbed between the two.", "The transition across r²SCAN+rVV10's least direct gap, at a point near k = (0.47, 0.05, 0.5), is weak: its Kane energy 2|p|²/m is 0.08 eV, as a mean over polarisations (0.12 across c and 0.00 along c). The first transition at that point whose mean Kane energy is 1 eV or more lies 2.99 eV higher.", "Some polarisation reaches 1 per μm at 2.29 eV, and at 2.38 eV all of them do, a spread of 0.09 eV. By axis, it is first reached at 2.29 eV across c and 2.38 eV along c.", "Up to 9 eV, the mean ε₂, smoothed, has peaks of 5.8 at 2.8 eV, 16 at 4.2 eV, 8.7 at 5.5 eV and 1.8 at 8.5 eV.", "The mean index rises by 0.5899 from 656 to 486 nm, for an Abbe number of 3.4, which doesn't count, since the crystal absorbs at or near those wavelengths.", "Sunlight (AM1.5G) offers 38.8 mA/cm² above the band gap of 1.22 eV, of which a film 500 nm thick on a mirror, with no reflection at its front, absorbs 9.1 by direct transitions. With only the radiative loss of a perfect absorber with that gap, a film's efficiency would be 7.4%. That is as uncertain as the absorption near the edge.", "The shift exceeds the gap that it corrects, so the strength of the absorption near the edge is uncertain. Where that absorption is strong, the index is uncertain too, even at long wavelengths. In a magnet one shift for all transitions is crude, and those within an ion's own shell, which colour many such crystals, are missing. Local fields would lower the index and the absorption most for light polarised perpendicular to its layers. In our tests on four layered semiconductors, that index less the one within the layers was 0.2 to 0.6 too high, so a large birefringence may be half the real one, and a small one many times too small or of the wrong sign.", "The remaining notes are on the crystal's structure and ground state.", "The magnetic order is undecided, since the lowest states are too close to rank with confidence.", "The gap depends on the order: in r²SCAN+rVV10 and on the same k-points, another state, with opposed spins and no net moment, has a gap that is 0.08 eV wider."]}, "run_times": {"this_property": ["HSE06 single point with band energies (6 atoms, 147 k-points, bands at 8 k-points, spin-polarised): 16 s on 16 vCPUs (AMD EPYC).", "r²SCAN+rVV10 single point with independent-particle optics, 2 runs (6 atoms, 1,944 k-points, spin-polarised): 27 s (1 k-point for the optics, 19 empty bands) and 71 s (26 empty bands) on 16 vCPUs (AMD EPYC).", "Together these used 30 vCPU-minutes."]}}